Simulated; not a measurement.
{"formula": "LiYUSe4", "space_group": "Imma", "property": "magnetic ordering temperature, exchange couplings and magnons", "method": {"name": "r²SCAN+rVV10 fit to collinear orders' energies, with a classical Monte Carlo", "program": "The DFT code and UppASD 6.0.2", "known_error": "Our tests had too few crystals with such spins to give its error."}, "notes": ["The couplings are from the energies of collinear orders, with the relaxed crystal held. 15 runs were made, in cells of up to 28 atoms. The k-meshes have 24 to 48 points.", "The Curie–Weiss temperature is much rougher than an ordering temperature, and can have the wrong sign where couplings compete.", "With the same couplings, quantum spins S would have mean-field and Curie–Weiss temperatures (S + 1)/S times as large as these classical ones.", "The remaining notes are on the crystal's structure and ground state.", "A partly filled 5f shell has several states in r²SCAN, and a calculation can end in one that is up to 0.1 eV per atom above the lowest, with another gap and another ranking of the magnetic orders.", "The ground state's moments on uranium are the spins alone, without the orbital moments that spin–orbit coupling brings. The real moments on uranium, and their order, may be quite different, or they may vanish.", "r²SCAN puts the filled 5f levels of uranium too high and the empty ones too low, so the real gap may be much wider than r²SCAN's.", "The ground state's band edges weren't searched for again with spin–orbit coupling, so its gap with that may be too wide. The ground state's two gaps alone don't show whether spin–orbit coupling has inverted the bands.", "With spin–orbit coupling a gap in r²SCAN+rVV10 is usually too narrow, unless the bands are inverted, so it needn't be nearer the real one than the gap without.", "r²SCAN+rVV10 can choose the wrong magnetic order, or give one to a crystal that really has none."], "caution": "Some of these results are doubtful; see the notes after them.", "values": {"neel_temperature_K": null}, "structure": {"cell": {"a": 8.144, "b": 8.416, "c": 11.551}, "sites": [["Li", "4e", 0, 0.25, 0.6335], ["Y", "4c", 0.25, 0.25, 0.25], ["U", "4a", 0, 0, 0], ["Se", "8h", 0, 0.0128, 0.244], ["Se", "8i", 0.2378, 0.25, 0.0026]], "relaxed_in": "r²SCAN+rVV10", "starting_structure": "a calculated one from the Alexandria database"}, "ground_state": {"method": "r²SCAN+rVV10", "program": "dft", "energy_above_hull_meV_per_atom": 33, "magnetic_order": "antiferromagnetic"}, "notes_on_the_results": {"notes": ["The fit is too poor for any of the figures below to be given as a value. Such a misfit comes from couplings of more than two spins, from orbitals that are filled differently in different orders, or from longer couplings than could be fitted.", "They are fitted to E = −Σ J e·e over pairs of unit vectors, so a positive J favours parallel spins. There are 6 couplings, out to 8.4 Å, which take in those of longer bonds. Of the couplings, 4 are too small to tell from none, and taken as none. The fit misses the energies by 5.7 meV per spin, where those energies span 47 meV per spin. The spins are U 2.0 μB, by the orders' net moments. Spin–orbit coupling is left out, and the functional describes the f moments of U badly, so what follows may be far from the truth.", "The chief couplings in meV, each with the first atom's number of such neighbours and how their spins lie: U–U +17.4 (2 at 4.21 Å, parallel), −8.2 (2 at 8.14 Å, opposed).", "All of one atom's couplings add up to: U +51.2 meV. In such a sum each counts as positive where it favours this order. In the model, parallel spins lie 16 meV per spin above this order, with the structure held.", "In the model this order is stable against every small turn, so no spiral, canting or other order lies lower.", "In a classical Monte Carlo (UppASD) it orders at 78 K, against 198 K in mean field. In one direction its order has next to no stiffness, since its layers or chains are hardly coupled or since couplings cancel, and a lone layer or chain of such spins never quite orders. So the Monte Carlo's figure is only an estimate: the temperature at which the order spreads across the finite sample that was simulated, or across one of its layers. Whether and where the real crystal orders would depend on its anisotropy and on quantum fluctuations, which are left out. The Curie–Weiss temperature is +71 K for these classical spins.", "Magnons, by UppASD's linear spin-wave theory without anisotropy: their band is 86 meV wide, and long waves travel at 20 km/s in the fastest direction. The long waves' speed in the slowest direction couldn't be settled."]}, "run_times": {"this_property": ["r²SCAN+rVV10 single point, 14 runs (spin-polarised): from 24 s (14 atoms, 48 k-points) to 2.5 min (28 atoms, 30 k-points) on 16 vCPUs, summing to 16 min.", "r²SCAN+rVV10 single point (14 atoms, 48 k-points, spin-polarised): 59 s on 4 vCPUs (Intel Xeon).", "UppASD, classical Heisenberg Monte Carlo temperature scan with the model's ground state and spin waves (4 spins and 8 couplings per cell, supercells of some thousands of spins): 65 s on 16 vCPUs (AMD EPYC).", "Together these used 4.8 vCPU-hours."]}}